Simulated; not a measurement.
{"formula": "VFeRu3", "space_group": "P-1", "property": "magnetic ground state among collinear orders", "method": {"name": "r²SCAN", "program": "dft", "known_error": "On metals of V to Ni other than oxides and halides in our tests, it told rightly whether a magnet has a net moment or is an antiferromagnet in 82 of 96, made strong magnets' net moments 14% too large on average, and gave moments to 13 of 22 that have no magnetic order. Its competing phases and elements may have used any of our builds. Put on one zero, their energies agreed within 0.13 meV per atom in nine of ten, but about one magnetic run in fifty ended in another state."}, "notes": ["The moments are spins alone, and a site's is that within a sphere whose radius is about 0.4 of its atom's shortest bond.", "A label such as Ru1 counts that element's sites, in the structure's order.", "r²SCAN puts the magnetic metals Cr, Fe and Co too low in energy beside many of their compounds, so one that has been made can seem unstable, most of all where that element is among its competing phases.", "Plain r²SCAN's moments in the antiferromagnetic metals that we tested were about right where the measured ones are large, but 1 to 2 μB too high where those are about 2 μB or less. Plain r²SCAN also gives moments, small or large, to many metals that have no magnetic order."], "caution": "Some of these results are doubtful; see the notes after them.", "structure": {"cell": {"a": 4.631, "b": 5.003, "c": 6.863, "alpha": 108.96, "beta": 90.98, "gamma": 116.93}, "sites": [["V", "2i", 0.0464, 0.3982, 0.1616], ["Fe", "2i", 0.2496, 0.8139, 0.5565], ["Ru", "2i", 0.1589, 0.9869, 0.2406], ["Ru", "2i", 0.3561, 0.4025, 0.646], ["Ru", "2i", 0.4362, 0.1967, 0.9452]], "relaxed_in": "r²SCAN", "starting_structure": "a calculated one from the Alexandria database"}, "values": {"magnetic_order": "antiferromagnetic", "kind_of_order_is_decided_in_this_method": true, "net_moment_μB_per_formula_unit": 0.0, "site_moments_μB": {"V": [0.08, -0.08], "Fe": [2.74, -2.74], "Ru1": [0.06, -0.06], "Ru2": [0.08, -0.08]}, "list_of_orders": [{"order": "the ground state's order (spins opposed in none of the Fe–Fe pairs at 2.58 Å, all at 2.72 Å, none at 3.78 Å and all at 5.90 Å)", "energy_meV_per_magnetic_atom": -37}, {"order": "spins opposed in none of the Fe–Fe pairs at 2.58 Å, all at 2.72 Å, none at 3.78 Å and none at 5.90 Å", "energy_meV_per_magnetic_atom": -21}, {"order": "spins opposed in none of the Fe–Fe pairs at 2.58 Å, none at 2.72 Å, all at 3.78 Å and none at 5.90 Å", "energy_meV_per_magnetic_atom": -21}, {"order": "spins opposed in all of the Fe–Fe pairs at 2.58 Å, none at 2.72 Å, none at 3.78 Å and none at 5.90 Å", "energy_meV_per_magnetic_atom": -19.8}, {"order": "parallel spins on Fe with V opposed", "energy_meV_per_magnetic_atom": 0}]}, "ground_state": {"method": "r²SCAN", "program": "dft", "energy_above_hull_meV_per_atom": 139}, "notes_on_the_results": {"notes": ["By their coarse meshes of k-points, the list's energies can be several meV off.", "Spins are parallel out to 2.56 Å, and opposed in all of the Fe–Fe pairs at 2.76 Å and in none at 3.77 Å. The spins form (0 1 −1) layers 2.2 Å apart, two up and two down.", "This is the lowest state found from 18 collinear starts. The list's distances and energies, per Fe, are from rougher runs with fewer k-points, on the structure relaxed from parallel spins. With the two compared states relaxed and with the full k-points, this state lies 53 meV per Fe below the state whose large Fe spins are parallel. The list leaves out further states, from −19.1 up."]}}